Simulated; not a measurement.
{"formula": "AlN", "crystal": "AlN", "space_group": "P6_3mc", "property": "how much a point defect lowers the lattice thermal conductivity", "of": {"defect": "Pb on Al's site", "site": "2b (0.3333, 0.6667, 0.0017)", "charge": -1, "unpaired_electrons": 0, "guest's_distance_from_that_site_in_r²SCAN_Å": 0.15, "masses_amu": {"Pb": 207.2, "Al": 27.0}, "1e20_per_cm3_as_percent_of_the_atoms": 0.1}, "series": ["Defects on Al's site in AlN, at a charge of −1, as scatterers of heat", "Pb on Al's site in AlN, at each charge, as a scatterer of heat", "Pb on Al's site in different crystals, at a charge of −1, as a scatterer of heat"], "method": {"programs": "VASP 6.6.1 for the forces, phono3py 4.13 for three-phonon scattering and the Boltzmann equation, FourPhonon 1.3 for four-phonon scattering, and our own scripts for the sum over the three lowest branches, isotope scattering (by Tamura's formula), relaxations, force constants and T-matrix", "steps": ["The defect's spin and starting structure were taken from a separate search of ours in VASP, among several structures. By that search's energies in r²SCAN, set against HSE06's band edges, this is its stable charge for Fermi levels from 3.71 to 5.6 eV above the valence-band top, in a gap of 5.6 eV.", "It was relaxed in r²SCAN in supercells of 72 and 192 sites, and from r²SCAN's structure in HSE06 and in PBEsol in 72, each at that method's own lattice constants, in a uniform background charge. Since one k-point can distort a defect in the small supercell, r²SCAN relaxed it there with 3 symmetric ones, and the force that one alone then leaves was taken out of the other two methods' relaxations. Its distances and stretching constants are given for the large supercell in r²SCAN, and for the small one in the other two.", "In each of those, force constants were calculated for the guest and its first neighbours, and for any far-moved or spin-bearing atoms and their neighbours, by moves of ±0.02 Å, with symmetry used for equivalent atoms. In r²SCAN's small supercell that was done for the nearest 19 atoms, out to about the second neighbours, and every method takes the outer ones' part from there. HSE06 and PBEsol take the change from the small supercell to the large one from r²SCAN. Further out, to about 9 Å, the change in the force constants comes from the defect's strain and the pure crystal's third-order constants.", "Each phonon's rate of scattering is the T-matrix's, which holds to all orders for one defect in an endless crystal (after Mingo and others, 2010). It's averaged over the defect's orientations, multiplied by the concentration, and added to the phonon's other rates. A rate that is given for a frequency is a weighted mean over the phonons within about 12% of it, each scaled to it as the fourth power (or within about 20% and as the square, for the pure crystal's). So near a sharp resonance it can be far from the rate at that very frequency. Mass and bonds interfere, so their separate parts don't add up to the whole. A resonance here is a frequency at which one scattering channel's phase shift rises through an odd multiple of π/2, where that channel scatters as strongly as it can. It may be sharp or very broad, and is counted only if the shift goes on by at least 0.1π before it falls back. The shifts are found with the crystal's spectrum smoothed over about 0.2% of its highest frequency, so a resonance that needs a sharper feature of that spectrum, such as a flat band's edge, isn't counted. In 200 tests on coarser grids of frequencies and wavevectors, 96% gave the same result within 3%. In the others the lowest resonance moved by up to 60%, or was found on only one grid.", "The pure crystal was relaxed in each method, at 0 K and with no thermal expansion. HSE06's was relaxed in r²SCAN with the hybrid's change in the forces and stress added, as found in a supercell of 72 atoms.", "Its harmonic force constants come from moving each atom by ±0.02 Å, in r²SCAN in a supercell of 192 atoms. HSE06's and PBEsol's are those, plus the method's own difference from r²SCAN in 72 atoms. Each supercell has one k-point, away from Γ, and a cutoff of 420 eV. The dipoles' long-range part has VASP's Born charges in PBEsol, and the electronic permittivity in r²SCAN from our DFT code. It's multiplied by 1.01 in HSE06 and 0.92 in PBEsol, as fitted to their distant force constants.", "Its third- and fourth-order constants were fitted to the forces in small, randomly shaken supercells, in r²SCAN and in PBEsol. HSE06 has no fit of its own. It takes r²SCAN's, with the third order multiplied by 0.99, the ratio of the two methods' cubic forces in one shaken supercell.", "The conductivity is the lattice's alone, with three-phonon, four-phonon and natural isotope scattering, and is a mean over directions unless one is named. Relaxation times were summed over a mesh of 10,625 wavevectors, except in the three lowest branches, which our own script summed over 6,000 distinct ones that crowd towards Γ. There the three- and four-phonon rates are interpolated, with the three-phonon ones near Γ calculated on meshes two and four times as fine. For longer waves than were calculated, both are taken to fall as the square of the frequency. What the full solution of the Boltzmann equation adds to the relaxation times' result was taken from a mesh of 2,025 wavevectors, and the tunnelling between branches was added."], "known_error": "This method missed our pass mark against measurements at 300 K. For 11 impurities that give few free carriers, r²SCAN's added thermal resistivity is typically off by a factor of 1.6, either way, where the mark was 1.5. The worst three are off by 2.5 to 3, and the conductivity itself typically by 22%. Of 21 pairs of their samples that differ clearly, 15 are in the right order. A twelfth impurity gave no result. It's much worse for dopants that give free carriers. For five in Si, 3C-SiC and GaN, the measured added resistivity is typically four times r²SCAN's, and can be far more, probably because the carriers' own scattering is left out. So these values aren't those of a crystal with that many free carriers. The change in the force constants is cut off beyond the nearest atoms, in every method alike. Against r²SCAN's own forces for a frozen sound wave, on ten dopants, that put the bonds' part of the scattering off by about 10% in the middle of the acoustic band, and by a typical factor of 1.5 (2.7 at worst) at the lowest frequencies tested, either way. Against published calculations of 12 defects, r²SCAN's added resistivity is within 40% for nine. For three shallow dopants it's about two to four times smaller than theirs, which we haven't explained."}, "results": {"r²SCAN": {"mean_conductivity_at_300_K_without_free_carriers_W_per_m_K": {"pure": 339, "1e17 per cm³": 333, "1e18 per cm³": 307, "1e19 per cm³": 229, "1e20 per cm³": 90.9, "1e21 per cm³": 20.7}, "defects_per_cm3_that_lower_it_by": {"a tenth": 1.1e+18, "half": 2.7e+19}, "with_1e20_defects_per_cm3": {"fall_at_300_K_percent": 73, "added_thermal_resistivity_at_300_K_m_K_per_kW": 8.0, "conductivity_at_300_K_with_part_of_the_scattering_W_per_m_K": {"the change of mass alone": 115, "the change of the bonds alone": 134}, "other_conductivities_W_per_m_K": {"across c, at 300 K": {"pure": 347, "with_defects": 90.2}, "along c, at 300 K": {"pure": 324, "with_defects": 92.4}, "at 200 K": {"pure": 724, "with_defects": 106}, "at 400 K": {"pure": 219, "with_defects": 78.7}, "at 600 K": {"pure": 129, "with_defects": 61.3}, "with boundaries that limit free paths to 20 nm, at 300 K": {"pure": 36.8, "with_defects": 26.6}, "with boundaries that limit free paths to 100 nm, at 300 K": {"pure": 103, "with_defects": 50.7}, "with boundaries that limit free paths to 1000 nm, at 300 K": {"pure": 227, "with_defects": 69.7}}, "below_which_half_of_the_heat_is_carried_by_relaxation_times_at_300_K": {"frequency_THz": {"pure": 5.4}, "free_path_nm": {"pure": 280}}, "mean_scattering_rates_of_phonons_at_300_K_per_ns": {"2 THz": {"by_the_defects": 190, "by_their_mass_alone": 11, "by_their_bonds_alone": 1.5, "in_the_pure_crystal": 3.2}, "3 THz": {"by_the_defects": 370, "by_their_mass_alone": 250, "by_their_bonds_alone": 13, "in_the_pure_crystal": 7.0}, "4 THz": {"by_the_defects": 100, "by_their_mass_alone": 460, "by_their_bonds_alone": 130, "in_the_pure_crystal": 13}, "6 THz": {"by_the_defects": 91, "by_their_mass_alone": 81, "by_their_bonds_alone": 150, "in_the_pure_crystal": 32}, "8 THz": {"by_the_defects": 120, "by_their_mass_alone": 56, "by_their_bonds_alone": 110, "in_the_pure_crystal": 63}, "12 THz": {"by_the_defects": 160, "by_their_mass_alone": 77, "by_their_bonds_alone": 100, "in_the_pure_crystal": 150}}}, "lowest_resonance": {"frequency_THz": 2.2}, "the_guest's_neighbours": [{"to": "3 N", "distance_Å": 2.28, "stretching_constant_eV_per_Å2": 8.0}, {"to": "1 N", "distance_Å": 2.55, "stretching_constant_eV_per_Å2": 3.0}], "Al's_neighbours_in_the_pure_crystal": [{"to": "3 N", "distance_Å": 1.89, "stretching_constant_eV_per_Å2": 9.0}, {"to": "1 N", "distance_Å": 1.9, "stretching_constant_eV_per_Å2": 8.2}], "principal_stiffnesses_against_moving_that_atom_alone_eV_per_Å2": {"Pb": [15.8, 15.8, 16.0], "Al in the pure crystal": [20.8, 23.0, 23.0]}}, "HSE06": {"mean_conductivity_at_300_K_without_free_carriers_W_per_m_K": {"pure": 334, "1e17 per cm³": 329, "1e18 per cm³": 304, "1e19 per cm³": 226, "1e20 per cm³": 90.1, "1e21 per cm³": 20.5}, "defects_per_cm3_that_lower_it_by": {"a tenth": 1.2e+18, "half": 2.7e+19}, "with_1e20_defects_per_cm3": {"fall_at_300_K_percent": 73, "added_thermal_resistivity_at_300_K_m_K_per_kW": 8.1, "conductivity_at_300_K_with_part_of_the_scattering_W_per_m_K": {"the change of mass alone": 114, "the change of the bonds alone": 131}, "other_conductivities_W_per_m_K": {"across c, at 300 K": {"pure": 342, "with_defects": 89.3}, "along c, at 300 K": {"pure": 320, "with_defects": 91.9}, "at 200 K": {"pure": 712, "with_defects": 105}, "at 400 K": {"pure": 216, "with_defects": 78.0}, "at 600 K": {"pure": 127, "with_defects": 60.8}, "with boundaries that limit free paths to 20 nm, at 300 K": {"pure": 36.8, "with_defects": 26.6}, "with boundaries that limit free paths to 100 nm, at 300 K": {"pure": 102, "with_defects": 50.5}, "with boundaries that limit free paths to 1000 nm, at 300 K": {"pure": 224, "with_defects": 69.4}}, "below_which_half_of_the_heat_is_carried_by_relaxation_times_at_300_K": {"frequency_THz": {"pure": 5.3}, "free_path_nm": {"pure": 280}}, "mean_scattering_rates_of_phonons_at_300_K_per_ns": {"2 THz": {"by_the_defects": 340, "by_their_mass_alone": 11, "by_their_bonds_alone": 1.7, "in_the_pure_crystal": 3.3}, "3 THz": {"by_the_defects": 360, "by_their_mass_alone": 260, "by_their_bonds_alone": 17, "in_the_pure_crystal": 7.1}, "4 THz": {"by_the_defects": 100, "by_their_mass_alone": 440, "by_their_bonds_alone": 190, "in_the_pure_crystal": 14}, "6 THz": {"by_the_defects": 93, "by_their_mass_alone": 80, "by_their_bonds_alone": 140, "in_the_pure_crystal": 32}, "8 THz": {"by_the_defects": 130, "by_their_mass_alone": 57, "by_their_bonds_alone": 110, "in_the_pure_crystal": 65}, "12 THz": {"by_the_defects": 160, "by_their_mass_alone": 77, "by_their_bonds_alone": 99, "in_the_pure_crystal": 150}}}, "lowest_resonance": {"frequency_THz": 2.2}, "the_guest's_neighbours": [{"to": "3 N", "stretching_constant_eV_per_Å2": 9.0}, {"to": "1 N", "distance_Å": 2.58, "stretching_constant_eV_per_Å2": 2.4}], "Al's_neighbours_in_the_pure_crystal": [{"to": "3 N", "distance_Å": 1.89, "stretching_constant_eV_per_Å2": 8.8}, {"to": "1 N", "distance_Å": 1.9, "stretching_constant_eV_per_Å2": 7.9}], "principal_stiffnesses_against_moving_that_atom_alone_eV_per_Å2": {"Pb": [15.9, 15.9, 16.0], "Al in the pure crystal": [20.6, 22.8, 22.8]}}, "PBEsol": {"mean_conductivity_at_300_K_without_free_carriers_W_per_m_K": {"pure": 308, "1e17 per cm³": 303, "1e18 per cm³": 281, "1e19 per cm³": 211, "1e20 per cm³": 84.8, "1e21 per cm³": 19.4}, "defects_per_cm3_that_lower_it_by": {"a tenth": 1.2e+18, "half": 2.8e+19}, "with_1e20_defects_per_cm3": {"fall_at_300_K_percent": 72, "added_thermal_resistivity_at_300_K_m_K_per_kW": 8.5, "conductivity_at_300_K_with_part_of_the_scattering_W_per_m_K": {"the change of mass alone": 107, "the change of the bonds alone": 121}, "other_conductivities_W_per_m_K": {"across c, at 300 K": {"pure": 314, "with_defects": 83.5}, "along c, at 300 K": {"pure": 297, "with_defects": 87.5}, "at 200 K": {"pure": 644, "with_defects": 98.1}, "at 400 K": {"pure": 201, "with_defects": 73.3}, "at 600 K": {"pure": 118, "with_defects": 57.0}, "with boundaries that limit free paths to 20 nm, at 300 K": {"pure": 35.5, "with_defects": 25.8}, "with boundaries that limit free paths to 100 nm, at 300 K": {"pure": 97.6, "with_defects": 48.7}, "with boundaries that limit free paths to 1000 nm, at 300 K": {"pure": 211, "with_defects": 66.4}}, "below_which_half_of_the_heat_is_carried_by_relaxation_times_at_300_K": {"frequency_THz": {"pure": 5.2}, "free_path_nm": {"pure": 260}}, "mean_scattering_rates_of_phonons_at_300_K_per_ns": {"2 THz": {"by_the_defects": 590, "by_their_mass_alone": 14, "by_their_bonds_alone": 2.0, "in_the_pure_crystal": 3.7}, "3 THz": {"by_the_defects": 330, "by_their_mass_alone": 370, "by_their_bonds_alone": 21, "in_the_pure_crystal": 7.8}, "4 THz": {"by_the_defects": 87, "by_their_mass_alone": 330, "by_their_bonds_alone": 240, "in_the_pure_crystal": 15}, "6 THz": {"by_the_defects": 98, "by_their_mass_alone": 68, "by_their_bonds_alone": 130, "in_the_pure_crystal": 36}, "8 THz": {"by_the_defects": 130, "by_their_mass_alone": 65, "by_their_bonds_alone": 110, "in_the_pure_crystal": 70}, "12 THz": {"by_the_defects": 150, "by_their_mass_alone": 74, "by_their_bonds_alone": 92, "in_the_pure_crystal": 180}}}, "lowest_resonance": {"frequency_THz": 2.1}, "the_guest's_neighbours": [{"to": "3 N"}, {"to": "1 N", "distance_Å": 2.57, "stretching_constant_eV_per_Å2": 2.6}], "Al's_neighbours_in_the_pure_crystal": [{"to": "3 N", "distance_Å": 1.89, "stretching_constant_eV_per_Å2": 8.8}, {"to": "1 N", "distance_Å": 1.9, "stretching_constant_eV_per_Å2": 7.9}], "principal_stiffnesses_against_moving_that_atom_alone_eV_per_Å2": {"Pb": [14.8, 14.9, 14.9], "Al in the pure crystal": [19.6, 21.8, 21.8]}}}, "structure": {"host": {"cell_in_Å": {"r²SCAN": {"a": 3.105, "c": 4.976}, "HSE06": {"a": 3.104, "c": 4.975}, "PBEsol": {"a": 3.113, "c": 4.982}}, "sites_in_r²SCAN": [["Al", "2b", 0.3333, 0.6667, 0.0017], ["N", "2b", 0.3333, 0.6667, 0.3833]], "starting_structure": "a measured one from the Crystallography Open Database"}, "the_guest's_place_in_r²SCAN_as_fractions_of_the_cell": [0.333, 0.667, 0.032], "nearby_atoms_in_r²SCAN_in_Å_from_the_guest_with_x_along_a_and_y_in_the_plane_of_a_and_b": [["Pb", 0.0, 0.0, 0.0], ["N", 1.81, -1.05, -0.9], ["N", 0.0, 2.09, -0.9], ["N", -1.81, -1.05, -0.9], ["N", 0.0, 0.0, 2.55], ["Al", 1.6, -0.92, 2.48], ["Al", 0.0, 1.84, 2.48], ["Al", -1.59, -0.92, 2.48], ["Al", -1.56, 2.73, -0.16], ["Al", 1.59, -2.72, -0.16], ["Al", 3.15, -0.02, -0.16], ["Al", 1.56, 2.73, -0.16], ["Al", -3.15, -0.02, -0.16], ["Al", -1.59, -2.72, -0.16], ["N", 0.0, 0.0, -3.24], ["Al", 1.59, -0.92, -2.72], ["Al", 0.0, 1.84, -2.72], ["Al", -1.59, -0.92, -2.72]]}, "notes": {"on all the methods": ["These values are for this defect alone, spread at random, with no clusters or precipitates. The higher concentrations may be far more than the crystal can dissolve.", "A charged defect comes with free carriers or with other defects that balance its charge, and their own scattering is left out, as is any heat that carriers conduct. For a shallow dopant, the free carriers can scatter more than the dopant does.", "The charge's pull on the ions is included only within the supercell. In 16 tests in r²SCAN, carrying it on to 11 Å by Coulomb's law typically raised the added resistivity by about 10% (from −4 to +21%), so it's probably a little low here, unless other charges screen that pull. The rates at the lowest frequencies typically rose by half, and at most nearly threefold, while some others fell. In 56 more tests it moved the lowest resonance by over 10% in about a tenth, and at most by a factor of two.", "Spin–orbit coupling is left out.", "In r²SCAN, the added resistivity at 1e20 per cm³ changes by 2.1% without the finest mesh of wavevectors, by relaxation times, and by 1.5% if the second neighbours' own force constants come from the strain alone.", "The pure crystal's own force constants and scattering rates were calculated once beforehand, in 203 core-hours, which the runs below leave out.", "VASP prints its BRMIX warning once in a charged cell's first, rough run, since that starts from neutral atoms' density. That one is harmless."]}, "run_times": ["r²SCAN relaxation in VASP, 2 runs (72 to 192 atoms): 788 to 1,085 s each on 32 vCPUs (AMD EPYC, Intel Xeon).", "r²SCAN relaxation in VASP (72 atoms): 88 s on 16 vCPUs (AMD EPYC).", "r²SCAN force constants in VASP (72 atoms): 1,576 s on 16 vCPUs (Intel Xeon).", "the change in the force constants, and the supercell's stability, 4 runs: 1 to 2 s each on 4 vCPUs (AMD EPYC).", "r²SCAN force constants in VASP, 3 runs (192 atoms): 1,199 to 3,151 s each on 32 vCPUs (AMD EPYC, Intel Xeon).", "the T-matrix, and the Boltzmann equation in phono3py, 3 runs: 206 to 379 s each on 16 vCPUs (AMD EPYC, Intel Xeon).", "the scattering's phase shifts, for any resonances, 3 runs: 65 to 73 s each on 16 vCPUs (AMD EPYC, Intel Xeon).", "HSE06 relaxation in VASP (72 atoms): 416 s on 16 vCPUs (Intel Xeon).", "HSE06 force constants in VASP (72 atoms): 2,460 s on 16 vCPUs (Intel Xeon).", "PBEsol relaxation in VASP (72 atoms): 126 s on 16 vCPUs (AMD EPYC).", "PBEsol force constants in VASP (72 atoms): 632 s on 16 vCPUs (AMD EPYC)."]}